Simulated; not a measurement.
{"formula": "Zn2SeS", "space_group": "P3m1", "property": "point defect", "of": {"defect": "interstitial H"}, "method": {"name": "HSE06 supercell at one k-point, with the atoms held where r²SCAN left them after a search in PBEsol, and corrected for its size", "program": "VASP 6.6.1, with our DFT code for the band gap and the permittivities, and pydefect 0.10.1 for the correction", "known_error": "Hydrogen's levels were 0.09 eV from measured ones on average in eight semiconductors."}, "notes": ["Charges from +1 to −1 were calculated, in a supercell of 48 atoms whose images lie 10.1 Å apart. There, at one mean-value k-point, away from Γ, VASP relaxed eleven defect structures with PBEsol, and then, with r²SCAN, the best at each charge that the defect held. A relaxation stops, often at its first step in the second functional, once it is predicted to gain under 4 meV more in the first or 8 meV in the second, and that gain is counted. One that runs out of steps may have up to 50 meV left. The size correction (after Kumagai and Oba) uses a static permittivity of 8.7 to 9.2 by axis.", "Only its likeliest places were calculated, so a lower one may have been missed. Only the nearest neighbours are listed, so longer bonds may be left out.", "The remaining notes are on the crystal's structure and ground state.", "The gap in r²SCAN is typically 20 to 30% too narrow, by our tests."], "caution": "Some of these results are doubtful; see the notes after them.", "structure": {"cell": {"a": 3.903, "c": 6.411}, "sites": [["Zn", "1a", 0, 0, 0], ["Zn", "1b", "1/3", "2/3", 0.4775], ["Se", "1a", 0, 0, 0.6166], ["S", "1b", "1/3", "2/3", 0.1136]], "relaxed_in": "r²SCAN", "starting_structure": "a calculated one from the Open Quantum Materials Database"}, "values": {"host_band_gap_eV": 2.66, "stable_charges": [1, -1], "transition_levels": [{"charges": "+1/-1", "above_valence_band_eV": 1.78, "below_conduction_band_eV": 0.88}]}, "ground_state": {"method": "r²SCAN", "program": "our DFT code", "energy_above_hull_meV_per_atom": 16, "magnetic_order": "none"}, "notes_on_the_results": {"notes": ["VASP then ran HSE06 on four of the defect's structures and on the perfect cell, with the atoms held. Those are the states that were stable in r²SCAN or might become so, and the hybrid hasn't tested any other charge. The valence-band top is the perfect cell's highest level, moved by r²SCAN's step from its k-point to the true top, and the gap of 2.7 eV is HSE06's by our DFT code.", "As the Fermi level rises through the gap, the defect's charge goes from +1 to −1. (+1/−1) lies 1.78 eV above the valence-band top and 0.88 eV below the conduction-band bottom. It takes more than one electron at once (negative U), and there the charge 0 lies 0.63 eV higher.", "Counting from the valence-band top, the study from r²SCAN's energies, in the same gap, has (+1/−1) at 1.65 eV.", "At a charge of +1, it has 1 S at 1.35 Å, and one Zn atom has moved 0.9 Å away from it. At a charge of −1, it has 2 Zn at 1.71 Å.", "HSE06 often makes so wide a gap too narrow, by a few tenths of an eV or, in the widest, by over 2 eV, so levels may lie further from one edge or both than is given, and one just inside the true gap may be missed.", "The remaining notes are on the crystal's structure and ground state.", "Another structure of this formula, one from the Materials Project in space group P-4m2, lies 6 meV per atom below the crystal."]}, "run_times": {"this_property": ["Our DFT code, r²SCAN single point (4 atoms, 144 k-points): 4 s on 4 vCPUs (AMD EPYC).", "Our DFT code, HSE06 single point (4 atoms, 144 k-points): 11 s on 16 vCPUs (AMD EPYC).", "Our DFT code, r²SCAN single point with band energies (4 atoms, 288 k-points, bands at 4 k-points): 7 s on 4 vCPUs (AMD EPYC).", "Our DFT code, r²SCAN DFPT Γ-point phonons, permittivity and Born charges with their ground state (4 atoms, 240 k-points, further k-points of its own for the field's response): 36 s on 4 vCPUs (AMD EPYC).", "pydefect, finite-size charge corrections, 17 runs: 2 to 3 s each on 4 vCPUs (AMD EPYC), summing to 47 s.", "Its runs, timed or not, include those on the perfect crystal, and the semilocal search for the defect's structures."]}}